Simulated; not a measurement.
{"material": "amorphous MgO on SiGe", "family": "amorphous insulators on silicon, germanium and other cubic channels", "design": {"channel": "SiGe", "host": "Mg", "guest": null, "share": 0.3, "nitrogen": 0}, "what": "one periodic stack of amorphous MgO and SiGe(001), with two interfaces", "formula": "Mg76Ge44O92Si44", "method": "A stack is periodic, with two abrupt interfaces on SiGe(001), and has no native oxide, interlayer, hydrogen or fixed charge. The insulator has just enough extra anions to take the electrons of the faces' cut bonds. The channel is an unstrained, ordered cell of eight atoms, and not a random alloy. The insulator was melted and quenched between the faces by the learned potential PET-MAD, with every mass set to 25 u, under restraints that keep the channel whole, its back bonds free of anions, the anions apart and the film unpolarised. Then r²SCAN relaxed it for up to about eight steps at one k-point, with the channel's inner planes held, and lined up the two sides by the potentials at their atoms. The insulator's edges are medians over 6 cells of the glass alone, which PET-MAD quenched and r²SCAN relaxed. They are from PBE0 with 1/ε∞ of exact exchange, in one snapshot of PET-MAD's zero-point and 300 K vibrations. The channel's edges are HSE06's at r²SCAN's lattice, with the valence edge raised as spin–orbit coupling raises r²SCAN's. The code is our DFT code, but for the channel's lattice and spin–orbit shift and the glass's ε∞, which are VASP's.", "check_against_measurements": {"summary": "This method failed its check, against internal photoemission from one group on 12 channels and photoemission from seven groups on silicon. Between channels, a change in the insulator's conduction edge over the channel's valence edge was 0.68 eV off (root mean square), where 0.5 was allowed and predicting no change gives 0.70. A change of insulator was 0.69 eV off for electrons, against 0.64, and 0.87 for holes, against 0.92. Without silica, both were about twice as far off as predicting no change. Against internal photoemission, the conduction edges of insulators other than silica lay 0.5 eV too low on silicon, on average, and 0.5 eV too high on germanium. Barriers for holes were 0.7 eV too high on average, and Al₂O₃'s and HfO₂'s on silicon 0.9 to 2.3 eV too high. Nine of the alloy channels weren't compared, SiGe among them. The channel's gap, which the barrier for electrons subtracts, is unchecked, as are the density, the permittivity and the bonds.", "properties": {}}, "caveats": ["The potential feels no long-range field, and it sets where the ions near the interface end up, and so the interface's dipole. Melting eight pairs again in r²SCAN moved their mean barriers by up to 0.7 eV, and the standard errors leave that out.", "A stack has a gap if r²SCAN gives it over 0.3 eV at its one k-point. The others are averaged in, and the mean is unsound if they are the majority.", "By our own rule, a cell is partly crystallised if its cations' strongest Bragg peak is over half a perfect crystal's. Glassy ones have 0.15 to 0.4 of it, and some lie between.", "The hybrid's gaps of these glasses can miss those of real films by about 2 eV either way. Silica's is 9.9 eV against a measured 8.9 (Afanas'ev and Stesmans, 2000)."], "this_stack": {"electron_barrier_ev": 1.773, "hole_barrier_ev": 3.006, "r2scan_gap_at_one_k_point_ev": 1.06}, "mean_of_all_stacks": {"electron_barrier_ev": 1.804, "hole_barrier_ev": 2.976, "percent_with_a_gap": 90.0}, "partly_crystallised": false, "strongest_bragg_peak_of_the_cations": 0.311, "mean_atom_of_the_channel_faces": {"bonds_to_insulator_anions": 2.0, "bonds_to_insulator_cations": 0.125, "bonds_along_the_face": 0.0, "share_with_under_four_bonds": 0.0}, "largest_force_left_ev_angstrom": 0.659, "quench_ps": 13.8, "structure_from_learned_potential": {"lattice_angstrom": [[11.106, 0.0, 0.0], [0.0, 11.106, 0.0], [0.0, 0.0, 32.394]], "sites_fractional": [["Si", 0.9987, 0.9918, 0.4235], ["Ge", 0.2589, 0.2606, 0.4276], ["Si", 0.002, 0.4741, 0.4309], ["Ge", 0.2732, 0.7642, 0.4255], ["Si", 0.49, 0.972, 0.4329], ["Ge", 0.7768, 0.2797, 0.4303], ["Si", 0.487, 0.4706, 0.4306], ["Ge", 0.7793, 0.7825, 0.4274], ["Si", 0.123, 0.3723, 0.3832], ["Ge", 0.3876, 0.1188, 0.3894], ["Si", 0.1305, 0.8766, 0.3837], ["Ge", 0.3907, 0.6191, 0.3868], ["Si", 0.6274, 0.3765, 0.3865], ["Ge", 0.8821, 0.1312, 0.3855], ["Si", 0.627, 0.8805, 0.3857], ["Ge", 0.8958, 0.6266, 0.3902], ["Si", 0.0042, 0.2495, 0.3414], ["Ge", 0.2534, 0.0063, 0.3433], ["Si", 0.0068, 0.7505, 0.3431], ["Ge", 0.2502, 0.5037, 0.3435], ["Si", 0.5062, 0.2486, 0.3445], ["Ge", 0.7485, 0.0073, 0.3431], ["Si", 0.5078, 0.7504, 0.3435], ["Ge", 0.7528, 0.5083, 0.3454], ["Si", 0.1223, 0.125, 0.3], ["Ge", 0.3778, 0.375, 0.3], ["Si", 0.1223, 0.625, 0.3], ["Ge", 0.3778, 0.875, 0.3], ["Si", 0.6223, 0.125, 0.3], ["Ge", 0.8778, 0.375, 0.3], ["Si", 0.6223, 0.625, 0.3], ["Ge", 0.8778, 0.875, 0.3], ["Si", 0.0027, 0.0, 0.2571], ["Ge", 0.2472, 0.25, 0.2571], ["Si", 0.0027, 0.5, 0.2571], ["Ge", 0.2472, 0.75, 0.2571], ["Si", 0.5027, 0.0, 0.2571], ["Ge", 0.7472, 0.25, 0.2571], ["Si", 0.5027, 0.5, 0.2571], ["Ge", 0.7472, 0.75, 0.2571], ["Si", 0.1223, 0.375, 0.2143], ["Ge", 0.3778, 0.125, 0.2143], ["Si", 0.1223, 0.875, 0.2143], ["Ge", 0.3778, 0.625, 0.2143], ["Si", 0.6223, 0.375, 0.2143], ["Ge", 0.8778, 0.125, 0.2143], ["Si", 0.6223, 0.875, 0.2143], ["Ge", 0.8778, 0.625, 0.2143], ["Si", 0.0027, 0.25, 0.1714], ["Ge", 0.2472, 0.0, 0.1714], ["Si", 0.0027, 0.75, 0.1714], ["Ge", 0.2472, 0.5, 0.1714], ["Si", 0.5027, 0.25, 0.1714], ["Ge", 0.7472, 0.0, 0.1714], ["Si", 0.5027, 0.75, 0.1714], ["Ge", 0.7472, 0.5, 0.1714], ["Si", 0.1223, 0.125, 0.1286], ["Ge", 0.3778, 0.375, 0.1286], ["Si", 0.1223, 0.625, 0.1286], ["Ge", 0.3778, 0.875, 0.1286], ["Si", 0.6223, 0.125, 0.1286], ["Ge", 0.8778, 0.375, 0.1286], ["Si", 0.6223, 0.625, 0.1286], ["Ge", 0.8778, 0.875, 0.1286], ["Si", 0.9995, 0.0054, 0.087], ["Ge", 0.2445, 0.2522, 0.0861], ["Si", 0.002, 0.5032, 0.084], ["Ge", 0.248, 0.7489, 0.0839], ["Si", 0.4969, 0.0063, 0.0871], ["Ge", 0.7412, 0.2602, 0.0836], ["Si", 0.5003, 0.5077, 0.0835], ["Ge", 0.7523, 0.7439, 0.0867], ["Si", 0.1267, 0.3817, 0.0424], ["Ge", 0.3752, 0.1305, 0.0431], ["Si", 0.1175, 0.8784, 0.0451], ["Ge", 0.384, 0.638, 0.0376], ["Si", 0.6197, 0.3911, 0.0378], ["Ge", 0.8845, 0.1416, 0.0448], ["Si", 0.6201, 0.8757, 0.0509], ["Ge", 0.8805, 0.6263, 0.0387], ["Si", 0.0197, 0.2481, 0.9999], ["Ge", 0.2208, 0.0221, 0.0024], ["Si", 0.9837, 0.7791, 0.0001], ["Ge", 0.2724, 0.484, 0.9968], ["Si", 0.4787, 0.2724, 0.001], ["Ge", 0.7607, 0.9904, 0.0129], ["Si", 0.5243, 0.7658, 0.9995], ["Ge", 0.7274, 0.5457, 0.99], ["O", 0.2371, 0.7221, 0.476], ["O", 0.2331, 0.976, 0.9506], ["Mg", 0.5522, 0.0228, 0.9483], ["Mg", 0.8509, 0.9291, 0.5727], ["O", 0.3784, 0.3724, 0.4404], ["O", 0.8577, 0.0393, 0.6176], ["O", 0.482, 0.8574, 0.9639], ["O", 0.7458, 0.5458, 0.5431], ["O", 0.9591, 0.3083, 0.9598], ["O", 0.3133, 0.425, 0.7515], ["Mg", 0.5559, 0.1371, 0.7606], ["O", 0.415, 0.1764, 0.6176], ["Mg", 0.1668, 0.6, 0.5091], ["Mg", 0.5289, 0.9649, 0.6974], ["Mg", 0.9521, 0.9953, 0.8539], ["O", 0.4351, 0.2755, 0.889], ["Mg", 0.432, 0.5863, 0.5614], ["Mg", 0.5531, 0.7324, 0.6673], ["O", 0.0439, 0.0571, 0.4652], ["O", 0.8832, 0.3974, 0.4438], ["O", 0.7416, 0.2525, 0.4816], ["O", 0.9629, 0.6846, 0.6981], ["Mg", 0.9938, 0.3984, 0.5963], ["Mg", 0.4908, 0.3707, 0.8404], ["O", 0.7246, 0.1708, 0.8964], ["O", 0.0872, 0.4953, 0.4699], ["O", 0.2169, 0.8937, 0.7083], ["O", 0.6706, 0.0002, 0.745], ["Mg", 0.3229, 0.8222, 0.7533], ["Mg", 0.0659, 0.5735, 0.6618], ["Mg", 0.4332, 0.1195, 0.8619], ["Mg", 0.8525, 0.7097, 0.6465], ["O", 0.113, 0.445, 0.7047], ["O", 0.5293, 0.6589, 0.6109], ["O", 0.0586, 0.8446, 0.863], ["O", 0.6346, 0.0679, 0.6575], ["Mg", 0.2025, 0.6095, 0.5961], ["Mg", 0.9109, 0.9811, 0.4981], ["O", 0.3266, 0.5014, 0.8568], ["O", 0.4954, 0.8061, 0.7269], ["O", 0.0657, 0.6081, 0.7902], ["O", 0.6876, 0.6627, 0.7633], ["Mg", 0.9163, 0.6159, 0.5615], ["Mg", 0.4533, 0.8255, 0.9029], ["Mg", 0.1728, 0.3262, 0.7511], ["O", 0.7721, 0.5465, 0.9381], ["O", 0.2162, 0.8892, 0.7945], ["Mg", 0.1473, 0.8468, 0.9224], ["O", 0.7249, 0.8058, 0.6851], ["Mg", 0.3913, 0.3516, 0.5021], ["O", 0.5353, 0.1987, 0.8168], ["O", 0.2763, 0.9634, 0.5267], ["O", 0.7153, 0.2513, 0.5656], ["O", 0.967, 0.4052, 0.5397], ["O", 0.7213, 0.006, 0.9608], ["O", 0.6435, 0.3928, 0.8701], ["Mg", 0.5473, 0.2897, 0.5853], ["O", 0.5403, 0.014, 0.4776], ["O", 0.4495, 0.8794, 0.645], ["Mg", 0.2291, 0.6101, 0.8927], ["Mg", 0.9903, 0.4934, 0.835], ["O", 0.5429, 0.7076, 0.8726], ["Mg", 0.2694, 0.8317, 0.6536], ["Mg", 0.7743, 0.3223, 0.7432], ["Mg", 0.8334, 0.0302, 0.77], ["O", 0.4472, 0.4355, 0.5941], ["Mg", 0.8919, 0.2083, 0.9106], ["Mg", 0.3567, 0.8078, 0.51], ["O", 0.6034, 0.2858, 0.7307], ["O", 0.0149, 0.9612, 0.5453], ["O", 0.7964, 0.0631, 0.8278], ["O", 0.9327, 0.5517, 0.6216], ["Mg", 0.29, 0.3537, 0.5851], ["O", 0.4854, 0.2264, 0.5291], ["Mg", 0.1632, 0.2291, 0.8458], ["Mg", 0.6927, 0.6369, 0.592], ["O", 0.759, 0.9896, 0.5248], ["Mg", 0.2476, 0.1095, 0.6075], ["Mg", 0.3145, 0.3749, 0.9112], ["O", 0.4334, 0.1027, 0.7151], ["O", 0.0816, 0.6749, 0.5557], ["O", 0.5245, 0.9881, 0.8898], ["Mg", 0.8726, 0.9327, 0.9374], ["Mg", 0.0329, 0.8495, 0.7152], ["Mg", 0.4865, 0.4067, 0.7457], ["Mg", 0.7087, 0.2392, 0.838], ["O", 0.2257, 0.2402, 0.4809], ["O", 0.2736, 0.4649, 0.5333], ["O", 0.5191, 0.7274, 0.5276], ["Mg", 0.464, 0.8072, 0.5865], ["O", 0.878, 0.8824, 0.9972], ["Mg", 0.1228, 0.3533, 0.5163], ["O", 0.3805, 0.3654, 0.979], ["Mg", 0.7048, 0.696, 0.8887], ["Mg", 0.711, 0.5279, 0.8075], ["O", 0.5292, 0.4998, 0.4772], ["O", 0.4763, 0.5452, 0.6994], ["Mg", 0.6251, 0.88, 0.5146], ["Mg", 0.2619, 0.0744, 0.7034], ["O", 0.1447, 0.1517, 0.6593], ["Mg", 0.0529, 0.4136, 0.9166], ["Mg", 0.548, 0.4921, 0.6435], ["Mg", 0.239, 0.5267, 0.798], ["O", 0.5434, 0.1943, 0.9656], ["Mg", 0.7669, 0.6228, 0.7121], ["O", 0.1798, 0.9396, 0.6154], ["O", 0.1845, 0.217, 0.5624], ["Mg", 0.55, 0.2149, 0.6764], ["Mg", 0.0065, 0.137, 0.7078], ["Mg", 0.6694, 0.8278, 0.7448], ["O", 0.8223, 0.6007, 0.8531], ["O", 0.5334, 0.4978, 0.7969], ["O", 0.1674, 0.2854, 0.9029], ["Mg", 0.9463, 0.256, 0.8042], ["Mg", 0.1469, 0.0827, 0.5176], ["O", 0.9296, 0.352, 0.8758], ["Mg", 0.1573, 0.1151, 0.9193], ["Mg", 0.6398, 0.6181, 0.5012], ["Mg", 0.7826, 0.9753, 0.6697], ["O", 0.3116, 0.727, 0.5681], ["O", 0.2844, 0.7803, 0.8918], ["O", 0.225, 0.508, 0.945], ["O", 0.9752, 0.9065, 0.7717], ["O", 0.6467, 0.335, 0.6426], ["O", 0.8946, 0.8965, 0.4428], ["O", 0.9255, 0.2999, 0.6416], ["Mg", 0.1004, 0.3211, 0.6595], ["O", 0.8906, 0.1885, 0.7483], ["Mg", 0.6978, 0.0003, 0.8735], ["Mg", 0.445, 0.6205, 0.8347], ["O", 0.5235, 0.9589, 0.5614], ["Mg", 0.2931, 0.5323, 0.7001], ["O", 0.9819, 0.0533, 0.9127], ["O", 0.1596, 0.4363, 0.6178], ["Mg", 0.6608, 0.1441, 0.5198], ["O", 0.0598, 0.5719, 0.885], ["Mg", 0.5067, 0.6406, 0.7533], ["Mg", 0.9478, 0.7126, 0.8851], ["O", 0.2235, 0.6549, 0.6572], ["O", 0.8203, 0.7607, 0.5896], ["Mg", 0.993, 0.5417, 0.739], ["O", 0.8049, 0.8458, 0.8909], ["O", 0.8427, 0.4658, 0.7175], ["O", 0.3523, 0.6685, 0.7837], ["O", 0.7106, 0.5864, 0.654], ["Mg", 0.8073, 0.4334, 0.6567], ["Mg", 0.1523, 0.8538, 0.5612], ["O", 0.1542, 0.1548, 0.7424], ["O", 0.6187, 0.6662, 0.9824], ["O", 0.8009, 0.3662, 0.8016], ["O", 0.123, 0.1489, 0.9859], ["Mg", 0.7811, 0.1997, 0.6184], ["Mg", 0.515, 0.0293, 0.6156], ["Mg", 0.1134, 0.0265, 0.7811], ["Mg", 0.0687, 0.7833, 0.8035], ["Mg", 0.0285, 0.0223, 0.6325], ["Mg", 0.7933, 0.4552, 0.8876], ["O", 0.0163, 0.7686, 0.951], ["O", 0.2608, 0.0778, 0.8649], ["O", 0.3906, 0.8676, 0.4457], ["O", 0.7149, 0.7565, 0.4758], ["Mg", 0.2354, 0.9093, 0.8514], ["O", 0.9547, 0.9815, 0.6877], ["Mg", 0.5942, 0.2751, 0.913], ["O", 0.1022, 0.3641, 0.8056], ["Mg", 0.7964, 0.3713, 0.5283], ["Mg", 0.4205, 0.0641, 0.5264], ["O", 0.0416, 0.1205, 0.8248]]}, "structure_after_r2scan": {"lattice_angstrom": [[11.106, 0.0, 0.0], [0.0, 11.106, 0.0], [0.0, 0.0, 32.394]], "sites_fractional": [["Si", 0.992, 0.9885, 0.4226], ["Ge", 0.2548, 0.2595, 0.4251], ["Si", 0.9978, 0.4719, 0.4294], ["Ge", 0.2709, 0.7644, 0.4261], ["Si", 0.4885, 0.9704, 0.4329], ["Ge", 0.7746, 0.2754, 0.4284], ["Si", 0.4834, 0.4679, 0.4282], ["Ge", 0.7723, 0.7791, 0.4264], ["Si", 0.12, 0.3714, 0.3821], ["Ge", 0.385, 0.1173, 0.3896], ["Si", 0.1284, 0.8744, 0.3842], ["Ge", 0.3868, 0.6205, 0.3867], ["Si", 0.6258, 0.3732, 0.3855], ["Ge", 0.8804, 0.1292, 0.3842], ["Si", 0.6231, 0.8778, 0.3851], ["Ge", 0.8922, 0.6267, 0.3901], ["Si", 0.0023, 0.2485, 0.3404], ["Ge", 0.2518, 0.0037, 0.3431], ["Si", 0.0049, 0.7494, 0.3428], ["Ge", 0.249, 0.5024, 0.3429], ["Si", 0.5036, 0.2467, 0.3438], ["Ge", 0.7465, 0.0041, 0.3425], ["Si", 0.5052, 0.7491, 0.3427], ["Ge", 0.752, 0.5061, 0.3449], ["Si", 0.1223, 0.125, 0.3], ["Ge", 0.3778, 0.375, 0.3], ["Si", 0.1223, 0.625, 0.3], ["Ge", 0.3778, 0.875, 0.3], ["Si", 0.6223, 0.125, 0.3], ["Ge", 0.8778, 0.375, 0.3], ["Si", 0.6223, 0.625, 0.3], ["Ge", 0.8778, 0.875, 0.3], ["Si", 0.0027, 0.0, 0.2571], ["Ge", 0.2472, 0.25, 0.2571], ["Si", 0.0027, 0.5, 0.2571], ["Ge", 0.2472, 0.75, 0.2571], ["Si", 0.5027, 0.0, 0.2571], ["Ge", 0.7472, 0.25, 0.2571], ["Si", 0.5027, 0.5, 0.2571], ["Ge", 0.7472, 0.75, 0.2571], ["Si", 0.1223, 0.375, 0.2143], ["Ge", 0.3778, 0.125, 0.2143], ["Si", 0.1223, 0.875, 0.2143], ["Ge", 0.3778, 0.625, 0.2143], ["Si", 0.6223, 0.375, 0.2143], ["Ge", 0.8778, 0.125, 0.2143], ["Si", 0.6223, 0.875, 0.2143], ["Ge", 0.8778, 0.625, 0.2143], ["Si", 0.0027, 0.25, 0.1714], ["Ge", 0.2472, 0.0, 0.1714], ["Si", 0.0027, 0.75, 0.1714], ["Ge", 0.2472, 0.5, 0.1714], ["Si", 0.5027, 0.25, 0.1714], ["Ge", 0.7472, 0.0, 0.1714], ["Si", 0.5027, 0.75, 0.1714], ["Ge", 0.7472, 0.5, 0.1714], ["Si", 0.1223, 0.125, 0.1286], ["Ge", 0.3778, 0.375, 0.1286], ["Si", 0.1223, 0.625, 0.1286], ["Ge", 0.3778, 0.875, 0.1286], ["Si", 0.6223, 0.125, 0.1286], ["Ge", 0.8778, 0.375, 0.1286], ["Si", 0.6223, 0.625, 0.1286], ["Ge", 0.8778, 0.875, 0.1286], ["Si", 0.9995, 0.0035, 0.0868], ["Ge", 0.2471, 0.2494, 0.0865], ["Si", 0.0017, 0.5027, 0.0844], ["Ge", 0.2484, 0.7486, 0.0839], ["Si", 0.5, 0.0017, 0.0869], ["Ge", 0.7435, 0.2557, 0.085], ["Si", 0.4965, 0.5087, 0.0852], ["Ge", 0.7545, 0.7416, 0.0864], ["Si", 0.1275, 0.3796, 0.0439], ["Ge", 0.3753, 0.1231, 0.043], ["Si", 0.1139, 0.8728, 0.0443], ["Ge", 0.3849, 0.6381, 0.0367], ["Si", 0.6116, 0.382, 0.0433], ["Ge", 0.8852, 0.1387, 0.044], ["Si", 0.623, 0.8707, 0.0494], ["Ge", 0.8776, 0.6189, 0.0373], ["Si", 0.0253, 0.2465, 0.001], ["Ge", 0.2192, 0.0171, 0.0031], ["Si", 0.9798, 0.7731, 0.9985], ["Ge", 0.2717, 0.4813, 0.9984], ["Si", 0.4771, 0.2684, 0.0028], ["Ge", 0.7648, 0.9855, 0.0123], ["Si", 0.5345, 0.7559, 0.9974], ["Ge", 0.7153, 0.518, 0.9961], ["O", 0.2348, 0.7208, 0.4765], ["O", 0.2316, 0.9719, 0.951], ["Mg", 0.554, 0.0281, 0.9483], ["Mg", 0.8444, 0.9155, 0.5714], ["O", 0.373, 0.3725, 0.4374], ["O", 0.8484, 0.024, 0.6171], ["O", 0.4958, 0.8473, 0.9609], ["O", 0.7364, 0.5348, 0.5423], ["O", 0.9696, 0.3101, 0.9611], ["O", 0.3075, 0.4095, 0.7507], ["Mg", 0.5499, 0.1284, 0.7641], ["O", 0.3923, 0.1472, 0.6023], ["Mg", 0.1656, 0.5935, 0.5085], ["Mg", 0.5158, 0.953, 0.6984], ["Mg", 0.9473, 0.9933, 0.855], ["O", 0.4494, 0.2863, 0.8935], ["Mg", 0.4227, 0.5719, 0.5609], ["Mg", 0.541, 0.719, 0.6673], ["O", 0.0353, 0.0534, 0.4646], ["O", 0.8785, 0.3951, 0.4414], ["O", 0.7424, 0.2429, 0.4796], ["O", 0.9541, 0.6727, 0.6981], ["Mg", 0.9922, 0.3854, 0.5948], ["Mg", 0.4852, 0.3764, 0.8422], ["O", 0.7219, 0.1912, 0.8968], ["O", 0.082, 0.4918, 0.4688], ["O", 0.2059, 0.883, 0.709], ["O", 0.6595, 0.9884, 0.7492], ["Mg", 0.3134, 0.8094, 0.7531], ["Mg", 0.0582, 0.5606, 0.6629], ["Mg", 0.4358, 0.1297, 0.8662], ["Mg", 0.8464, 0.6922, 0.645], ["O", 0.1048, 0.4308, 0.7047], ["O", 0.5187, 0.6455, 0.6111], ["O", 0.061, 0.8412, 0.8663], ["O", 0.6219, 0.0495, 0.6584], ["Mg", 0.1932, 0.5951, 0.5958], ["Mg", 0.9008, 0.9761, 0.497], ["O", 0.3318, 0.4975, 0.8566], ["O", 0.4865, 0.7943, 0.727], ["O", 0.0598, 0.5983, 0.7901], ["O", 0.6846, 0.6537, 0.7646], ["Mg", 0.9098, 0.5989, 0.5604], ["Mg", 0.4614, 0.8285, 0.8999], ["Mg", 0.1655, 0.3126, 0.7512], ["O", 0.7379, 0.4545, 0.9477], ["O", 0.2137, 0.8793, 0.7959], ["Mg", 0.1545, 0.8373, 0.924], ["O", 0.7138, 0.7914, 0.6851], ["Mg", 0.383, 0.3445, 0.499], ["O", 0.5325, 0.2019, 0.819], ["O", 0.2678, 0.9595, 0.5303], ["O", 0.7094, 0.2391, 0.5631], ["O", 0.9593, 0.4011, 0.5386], ["O", 0.7215, 0.0147, 0.9612], ["O", 0.6471, 0.4153, 0.8639], ["Mg", 0.5435, 0.2788, 0.5825], ["O", 0.5466, 0.0096, 0.4762], ["O", 0.4354, 0.8664, 0.6456], ["Mg", 0.2368, 0.6044, 0.8928], ["Mg", 0.99, 0.478, 0.8345], ["O", 0.5454, 0.7276, 0.8604], ["Mg", 0.256, 0.8172, 0.6543], ["Mg", 0.7758, 0.3174, 0.744], ["Mg", 0.825, 0.0252, 0.7697], ["O", 0.4409, 0.4195, 0.594], ["Mg", 0.8881, 0.221, 0.913], ["Mg", 0.3531, 0.808, 0.5115], ["O", 0.6054, 0.2752, 0.7341], ["O", 0.0063, 0.9482, 0.5431], ["O", 0.8012, 0.0965, 0.8252], ["O", 0.931, 0.5386, 0.621], ["Mg", 0.2846, 0.3342, 0.5833], ["O", 0.4816, 0.2233, 0.5255], ["Mg", 0.1637, 0.2215, 0.846], ["Mg", 0.6815, 0.6289, 0.5904], ["O", 0.7515, 0.9816, 0.5248], ["Mg", 0.2227, 0.0886, 0.6031], ["Mg", 0.3163, 0.3685, 0.9146], ["O", 0.4279, 0.0975, 0.7146], ["O", 0.0737, 0.6617, 0.5548], ["O", 0.5284, 0.9945, 0.8899], ["Mg", 0.8636, 0.9485, 0.934], ["Mg", 0.0189, 0.8356, 0.7171], ["Mg", 0.481, 0.3933, 0.7465], ["Mg", 0.7096, 0.2593, 0.8384], ["O", 0.2211, 0.2393, 0.478], ["O", 0.2692, 0.4549, 0.5323], ["O", 0.5144, 0.7179, 0.528], ["Mg", 0.4537, 0.7931, 0.587], ["O", 0.8779, 0.8779, 0.9909], ["Mg", 0.1146, 0.3454, 0.5146], ["O", 0.3776, 0.3612, 0.9814], ["Mg", 0.7122, 0.7488, 0.8633], ["Mg", 0.7003, 0.5158, 0.8099], ["O", 0.5269, 0.4954, 0.4746], ["O", 0.4712, 0.5321, 0.6988], ["Mg", 0.6169, 0.8738, 0.5149], ["Mg", 0.2551, 0.063, 0.7024], ["O", 0.1336, 0.1353, 0.6577], ["Mg", 0.0584, 0.412, 0.9169], ["Mg", 0.5428, 0.4777, 0.6428], ["Mg", 0.2335, 0.5128, 0.7977], ["O", 0.5472, 0.1993, 0.9668], ["Mg", 0.7594, 0.6122, 0.7115], ["O", 0.1608, 0.9184, 0.6156], ["O", 0.1666, 0.2068, 0.559], ["Mg", 0.5658, 0.2019, 0.6811], ["Mg", 0.9998, 0.123, 0.7073], ["Mg", 0.6603, 0.8167, 0.7446], ["O", 0.826, 0.6185, 0.8591], ["O", 0.5254, 0.4921, 0.795], ["O", 0.1701, 0.2826, 0.9027], ["Mg", 0.9384, 0.2338, 0.8045], ["Mg", 0.1361, 0.071, 0.5164], ["O", 0.924, 0.3639, 0.879], ["Mg", 0.154, 0.1137, 0.9204], ["Mg", 0.6338, 0.6122, 0.5003], ["Mg", 0.7717, 0.9574, 0.6677], ["O", 0.3027, 0.7134, 0.567], ["O", 0.2915, 0.7756, 0.8917], ["O", 0.2278, 0.5056, 0.946], ["O", 0.967, 0.8968, 0.7742], ["O", 0.6403, 0.3166, 0.642], ["O", 0.8857, 0.8953, 0.4411], ["O", 0.9191, 0.2872, 0.6393], ["Mg", 0.0931, 0.3071, 0.6589], ["O", 0.8864, 0.1801, 0.7468], ["Mg", 0.6939, 0.0341, 0.8702], ["Mg", 0.4386, 0.6215, 0.8318], ["O", 0.5146, 0.9445, 0.562], ["Mg", 0.2868, 0.5182, 0.7001], ["O", 0.9783, 0.0645, 0.9128], ["O", 0.1569, 0.4188, 0.617], ["Mg", 0.6507, 0.1346, 0.5154], ["O", 0.0703, 0.5644, 0.883], ["Mg", 0.4997, 0.628, 0.7522], ["Mg", 0.9645, 0.7017, 0.888], ["O", 0.2164, 0.6395, 0.6572], ["O", 0.8132, 0.7479, 0.5889], ["Mg", 0.9838, 0.5282, 0.7398], ["O", 0.8026, 0.8883, 0.8813], ["O", 0.8369, 0.4556, 0.7152], ["O", 0.3413, 0.6546, 0.781], ["O", 0.705, 0.5719, 0.6521], ["Mg", 0.8031, 0.4209, 0.6552], ["Mg", 0.1405, 0.8388, 0.5604], ["O", 0.1474, 0.1418, 0.7411], ["O", 0.6257, 0.6505, 0.9817], ["O", 0.8141, 0.3731, 0.8008], ["O", 0.1279, 0.1476, 0.9866], ["Mg", 0.7806, 0.1878, 0.6149], ["Mg", 0.5017, 0.014, 0.6166], ["Mg", 0.1101, 0.014, 0.7805], ["Mg", 0.0666, 0.7734, 0.8058], ["Mg", 0.0153, 0.0025, 0.6347], ["Mg", 0.7892, 0.4727, 0.8912], ["O", 0.0222, 0.7493, 0.9507], ["O", 0.2661, 0.0779, 0.8671], ["O", 0.3862, 0.8694, 0.4461], ["O", 0.7092, 0.7508, 0.4748], ["Mg", 0.2355, 0.9104, 0.8524], ["O", 0.9408, 0.9674, 0.6893], ["Mg", 0.6097, 0.3085, 0.9185], ["O", 0.1024, 0.3524, 0.8064], ["Mg", 0.7892, 0.3619, 0.5272], ["Mg", 0.4047, 0.0706, 0.5393], ["O", 0.0474, 0.1083, 0.8251]]}, "definitions": "The barrier for holes is the channel's valence edge less the insulator's, and that for electrons is the insulator's conduction edge less the channel's. By our own rule, the glass's valence edge passes over one filled level for every 20 anions, which in oxides usually puts it 0.2 to 0.7 eV under the highest, and with nitrogen can put it further. Its conduction edge passes over up to as many empty levels that are spread over fewer than ten atoms.", "run_times": ["r²SCAN and HSE06 on the channel's crystal in our DFT code (8 atoms): 40 s on 16 vCPUs (AMD EPYC).", "melt, quench and vibrations of the glass with PET-MAD, 6 runs (132 atoms): 2,167 to 2,276 s each on 4 vCPUs (AMD EPYC).", "r²SCAN relaxation of the glass in our DFT code, 6 runs (132 atoms): 111 to 925 s each on 16 vCPUs (AMD EPYC, Intel Xeon).", "levels of the glass in our DFT code, once with HSE06 and twice with dielectric-dependent PBE0, 6 runs (132 atoms): 323 to 548 s each on 16 vCPUs (AMD EPYC).", "melt and quench of the insulator on the channel with PET-MAD, 10 runs (256 atoms): 712 to 1,393 s each on 16 vCPUs (AMD EPYC, Intel Xeon).", "r²SCAN relaxation of the stack in our DFT code, 10 runs (256 atoms): 163 to 474 s each on 16 vCPUs (AMD EPYC, Intel Xeon)."]}